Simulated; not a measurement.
{"step": "Hf–O + HF → Hf–F + H–O", "site": "one of the stack's own Hf–O bonds", "place": "1.1 Å into the amorphous SiO₂ from interface 2, the first interface of SiO₂ with HfO₂", "stack": "HfO₂/nitrided SiO₂ on Si(001)", "series": ["the reactions of one bond (at Hf250–O208, one of the stack's own Hf–O bonds) in a stack of HfO₂/nitrided SiO₂ on Si(001), by the reagent"], "model": "The clean cell has 291 atoms and is 10.9 × 10.9 Å in the plane. It repeats 16 Å of Si, 6 Å of amorphous SiO₂, 11 Å of amorphous HfO₂ and 6 Å of amorphous SiO₂, with no vacuum. The cell is a periodic stack of 16 Å of Si(001), at its own r²SCAN lattice in the plane, and 11 Å of amorphous HfO₂, of about 9.5 g/cm³, with 6 Å of amorphous SiO₂ between them on each side. Each SiO₂ layer was melted with four N atoms (3.4×10¹⁴ cm⁻²) among its 14 Si, and all ended within about 2 Å of the HfO₂, bonded to both Si and Hf. The band edges are taken as the pure oxides'. The channel's two faces have 24 Si–O and 4 Si–H bonds, and 2 Si–Si between their own atoms. The film has just enough oxygen to close every shell. The learned potentials NEP89 and PET-MAD melted the film and cooled it over about 160 ps, with restraints that kept the faces' chosen bonds, the layers and a small dipole, and kept it from crystallising. It was chosen from several such quenches for a clean gap and a weak field in the channel, in r²SCAN. r²SCAN made and undid 72 defects in it, to let it settle, and relaxed its atoms and its period. A real interface has many local structures, and this is only one model.", "method": "Plane-wave PAW DFT in our DFT code, with waves that fade out about a cutoff of 510 eV and end at 561, the one k-point (¼, ¼, ¼) and 0.01 eV of Gaussian smearing. A model of springs sketched routes for this step, with its possible partners and the sides from which they meet. PET-MAD and another learned potential followed those, and proposed 5 routes. The meta-GGA r²SCAN took a single point at each one's top, and relaxed the ends of each, with all atoms free in a fixed lattice. It ran a climbing-image nudged elastic band of five inner images on 2 of them, and the one with about the lowest top is given, with a preference for the named bonds and for low ends. The screened hybrid HSE06 then relaxed that route's ends and band again. The values in the double range-separated hybrid HISS are single points on HSE06's structures. The values in r²SCAN+rVV10 and the GGA RPBE are single points on r²SCAN's structures. The periodic images of each stage's fitted dipole are removed by this study's own model of layered dielectrics. Every functional's start, top and end were solved with a search for lower electronic states. This is one step at one site of one model, and another mechanism can be lower. The energies have no vibrations, tunnelling or temperature.", "known_errors": "Against 10 measured activation energies of H₂'s reaction with dangling bonds and of the H's loss, with zero-point terms, HSE06 was 0.35 eV off on average (16% of their size). That missed our marks, but beat predicting no change between like cases. The others' mean misses were: HISS 0.36 eV (17%), r²SCAN 0.39 eV (18%). At the Si and Ge of a channel, its barriers counted from H₂ in the gas were on average 0.33 eV too low (21%), and its energies to free an H atom 0.48 eV too high (18%). Some of the measured barriers count from H₂ dissolved in the oxide, which could move that first error by 0.1 eV (6%) either way. Those are all in Si, SiGe, SiC or SiO₂, and no other material's, passivant's or step's energy was checked. In 162 cases drawn at random, a wider search from another seed found a top over 0.1 eV lower in r²SCAN for 11, by up to 1.05 eV (65% of its barrier). In 124 cases, VASP's r²SCAN barrier on the same structures differed by 0.01 eV on average (0.9%).", "notes": ["In HSE06 the program warned that the band's barrier is doubtful.", "In HSE06 and r²SCAN an atom over 5 Å away moves by over 0.4 Å between the ends, so the energies may include a change in the stack itself.", "In HSE06 no point of the path is higher than its end, which stands for the top.", "In r²SCAN the end lies under 0.03 eV below the top, and so is hardly a minimum.", "In r²SCAN and RPBE the top's final energy lies 0.02 eV under an end's, which stands for it."], "conventions": "The reaction energy is the end's less the start's. Each is this route's own local minimum, with the reactants or the products side by side, and their lowest form can lie well under it. Atoms keep their numbers in the clean stack, but for added ones and the site's own H, which follow those, and z runs across the layers. Each near atom is given in one periodic image, so a bond may cross the cell's edge. An IAO charge is an atom's charge in our DFT code's intrinsic atomic orbitals.", "bonds_in_HSE06": {"broken": ["Hf123–O142", "N137–Hf149", "O208–Hf250", "F292–H293"], "formed": ["O121–Hf149", "Hf123–F292", "O208–H293", "Hf250–F292"]}, "barrier_eV": {"HSE06": 1.78, "HISS": 1.74, "r²SCAN": 1.7, "r²SCAN+rVV10": 1.67, "RPBE": 1.99}, "reverse_barrier_eV": {"HSE06": 0.0, "HISS": 0.0, "r²SCAN": 0.0, "r²SCAN+rVV10": 0.0, "RPBE": 0.0}, "reaction_energy_eV": {"HSE06": 1.78, "HISS": 1.74, "r²SCAN": 1.7, "r²SCAN+rVV10": 1.67, "RPBE": 1.99}, "eV over the neutral site alone and HF in the gas": {"start": {"HSE06": -0.17, "HISS": -0.22, "r²SCAN": -0.39, "r²SCAN+rVV10": -0.56, "RPBE": 0.12}, "top": {"HSE06": 1.6, "HISS": 1.52, "r²SCAN": 1.31, "r²SCAN+rVV10": 1.11, "RPBE": 2.11}, "end": {"HSE06": 1.6, "HISS": 1.52, "r²SCAN": 1.31, "r²SCAN+rVV10": 1.11, "RPBE": 2.11}}, "agreement_of_the_functionals": {"spread_of_the_barrier": "0.32 eV, or 18% of HSE06's barrier", "all_give_the_reaction_energy_one_sign": true}, "paths": {"HSE06": {"distance_along_it_angstrom": [0.0, 1.35, 2.64, 3.9, 5.18, 6.53, 7.79], "uncorrected_energy_eV": [0.0, 0.29, 0.72, 1.21, 1.41, 1.74, 1.83], "lengths_angstrom": {"O121–Hf149": [3.01, 2.99, 2.97, 2.92, 2.32, 2.3, 2.3], "Hf123–O142": [2.29, 2.38, 2.79, 3.07, 3.23, 3.29, 3.27], "Hf123–F292": [3.49, 3.53, 3.17, 2.72, 2.36, 2.22, 2.24], "N137–Hf149": [2.22, 2.22, 2.2, 2.21, 3.05, 3.11, 3.17], "O208–Hf250": [2.72, 2.91, 3.11, 3.16, 3.24, 3.33, 3.1], "O208–H293": [2.82, 2.1, 1.6, 1.02, 0.98, 0.97, 0.99], "Hf250–F292": [3.97, 3.68, 3.12, 2.19, 2.17, 2.17, 2.15], "F292–H293": [0.95, 0.93, 0.95, 1.44, 1.92, 2.91, 3.22]}}, "r²SCAN": {"distance_along_it_angstrom": [0.0, 1.49, 2.98, 4.22, 5.54, 7.05, 7.71], "uncorrected_energy_eV": [0.0, 0.34, 0.93, 1.25, 1.47, 1.75, 1.74], "lengths_angstrom": {"O121–Hf149": [2.99, 2.96, 2.94, 2.77, 2.32, 2.31, 2.3], "Hf123–O142": [2.28, 2.4, 2.9, 3.16, 3.27, 3.28, 3.25], "Hf123–F292": [3.5, 3.52, 3.03, 2.47, 2.25, 2.23, 2.24], "N137–Hf149": [2.24, 2.24, 2.22, 2.3, 3.06, 3.11, 3.18], "O208–Hf250": [2.66, 2.88, 3.08, 3.17, 3.28, 3.18, 3.07], "O208–H293": [2.81, 2.02, 1.51, 0.99, 0.98, 0.98, 1.0], "Hf250–F292": [3.94, 3.63, 2.84, 2.16, 2.18, 2.15, 2.15], "F292–H293": [0.96, 0.94, 0.97, 1.71, 2.34, 3.24, 3.2]}}}, "hydrogen's_vibrations_in_r²SCAN": {"moving_atoms_with_all_others_held": ["H293"], "harmonic_modes_per_cm": {"start": [752, 826, 3209], "top": [621, 1168, 3419], "end": [914, 1206, 3023]}, "note": "The top's unstable mode needs atoms that are held here, so it isn't among these, and the top's zero-point term keeps a mode too many.", "zero_point_energy_to_add_eV": {"barrier": {"H": 0.026, "D": 0.018}, "reverse_barrier": {"H": 0.004, "D": 0.003}, "reaction_energy": {"H": 0.022, "D": 0.016}}}, "rates": {"about": "Estimates as (kT/h) exp(−barrier/kT), with any zero-point term above, and with no entropy or tunnelling. They are for atoms that already lie as at that end, so the supply of a reactant isn't in them. A barrier under 0.15 eV has none, nor has a path with no top between its ends, or an end that is held or that lies over a dip. The isotope ratio is from the harmonic partition functions of the modes above. An error of 0.1 eV is a factor of 18 at 125 °C, and of 6 at 400 °C.", "forward at 125 °C": {"log10_per_second": {"r²SCAN": -8.9, "r²SCAN+rVV10": -8.5, "RPBE": -12.6}, "spread_in_decades": 4.1, "rate_over_that_with_D_for_every_moving_H": 0.8}, "forward at 400 °C": {"log10_per_second": {"r²SCAN": 0.2, "r²SCAN+rVV10": 0.4, "RPBE": -1.9}, "spread_in_decades": 2.3, "rate_over_that_with_D_for_every_moving_H": 0.9}}, "electrons_in_HSE06": {"gap of Si, eV": 1.13, "start": {"iao_charges": {"F292": -0.52, "H293": 0.45, "O208": -0.9, "Hf250": 1.6}}, "top": {"iao_charges": {"F292": -0.53, "H293": 0.41, "O208": -0.73, "Hf250": 1.62}}, "end": {"iao_charges": {"F292": -0.53, "H293": 0.41, "O208": -0.73, "Hf250": 1.62}}}, "ends_in_HSE06": {"start": [{"atom": "F292", "bonds_angstrom": {"H293": 0.949}}, {"atom": "H293", "bonds_angstrom": {"F292": 0.949}}, {"atom": "O208", "bonds_angstrom": {"Si145": 1.66, "Si125": 1.674, "Hf250": 2.72}, "bond_angles_degrees": [86.8, 120.4, 147.3]}, {"atom": "Hf250", "bonds_angstrom": {"O197": 2.01, "O232": 2.126, "O216": 2.174, "O260": 2.208, "O171": 2.261, "N181": 2.286, "O284": 2.392, "O208": 2.72}}], "end": [{"atom": "F292", "bonds_angstrom": {"Hf250": 2.148, "Hf123": 2.236}, "bond_angles_degrees": [95.8]}, {"atom": "H293", "bonds_angstrom": {"O208": 0.99}}, {"atom": "O208", "bonds_angstrom": {"H293": 0.99, "Si145": 1.77, "Si125": 1.817}, "bond_angles_degrees": [101.5, 106.7, 123.4]}, {"atom": "Hf250", "bonds_angstrom": {"O197": 1.993, "O232": 2.122, "F292": 2.148, "O171": 2.196, "O216": 2.198, "O260": 2.232, "N181": 2.427, "O284": 2.726}}]}, "near_atoms_in_HSE06_angstrom": {"start": {"H293": [0.29, -3.81, -1.3], "O208": [0.05, -1.06, -0.7], "O284": [0.12, 0.39, 2.01], "Si125": [-1.19, -1.88, 0.08], "Si145": [-0.28, -0.07, -1.99], "O161": [0.98, 0.96, -2.17], "O213": [-1.45, 0.94, -1.52], "N181": [-0.67, -2.11, 1.69], "O244": [-2.51, -0.96, -0.08], "Hf250": [1.53, -1.49, 1.54], "Si279": [1.37, 1.38, 2.22], "O216": [2.55, 0.43, 1.64], "F292": [1.2, -3.98, -1.53], "O171": [2.92, -1.44, -0.24], "Si162": [-2.83, 0.39, -0.93], "O106": [-0.99, -1.08, -3.11], "N254": [-1.24, -3.49, -0.44], "O260": [0.99, -1.5, 3.69], "O102": [2.6, -1.93, -2.91], "Si267": [3.51, -2.15, -1.59], "Hf123": [-0.47, -4.28, 1.52], "O232": [1.55, -3.59, 1.21], "O197": [3.32, -1.93, 2.34], "O134": [0.13, 4.96, 0.41], "O209": [4.11, -3.66, -1.2], "O98": [1.23, -3.39, -4.39], "O142": [1.11, 5.56, 2.8], "N137": [5.35, 1.63, 1.88], "O105": [-0.54, -5.08, -3.46], "Hf149": [4.61, 3.71, 1.62], "O121": [3.75, -4.5, 2.67]}, "top, those over 0.1 Å from the start": {"H293": [0.0, 0.0, 0.0], "O208": [-0.21, -0.67, -0.69], "O284": [0.1, 0.51, 1.87], "Si125": [-1.47, -1.68, 0.15], "Si145": [-0.52, 0.22, -2.19], "O161": [0.84, 1.14, -2.15], "O213": [-1.69, 1.19, -1.68], "N181": [-0.79, -1.96, 1.67], "O244": [-2.66, -0.62, -0.01], "Hf250": [1.63, -1.72, 1.57], "Si279": [1.45, 1.34, 2.16], "O216": [2.58, 0.25, 1.75], "F292": [0.95, -3.08, 0.05], "Si162": [-3.04, 0.64, -0.98], "O106": [-1.17, -1.0, -3.09], "N254": [-1.6, -3.21, -0.45], "O102": [2.46, -1.95, -2.85], "Hf123": [-0.59, -4.09, 1.32], "O232": [1.32, -3.72, 2.22], "O197": [3.42, -2.17, 2.31], "O134": [0.09, 5.0, 0.58], "O142": [1.38, 4.82, 3.03], "N137": [5.51, 1.2, 1.94], "O105": [-0.53, -4.96, -3.46], "Hf149": [4.44, 4.18, 1.67], "O121": [3.8, -4.76, 2.72]}, "end, those over 0.1 Å from the start": {"H293": [0.0, 0.0, 0.0], "O208": [-0.21, -0.67, -0.69], "O284": [0.1, 0.51, 1.87], "Si125": [-1.47, -1.68, 0.15], "Si145": [-0.52, 0.22, -2.19], "O161": [0.84, 1.14, -2.15], "O213": [-1.69, 1.19, -1.68], "N181": [-0.79, -1.96, 1.67], "O244": [-2.66, -0.62, -0.01], "Hf250": [1.63, -1.72, 1.57], "Si279": [1.45, 1.34, 2.16], "O216": [2.58, 0.25, 1.75], "F292": [0.95, -3.08, 0.05], "Si162": [-3.04, 0.64, -0.98], "O106": [-1.17, -1.0, -3.09], "N254": [-1.6, -3.21, -0.45], "O102": [2.46, -1.95, -2.85], "Hf123": [-0.59, -4.09, 1.32], "O232": [1.32, -3.72, 2.22], "O197": [3.42, -2.17, 2.31], "O134": [0.09, 5.0, 0.58], "O142": [1.38, 4.82, 3.03], "N137": [5.51, 1.2, 1.94], "O105": [-0.53, -4.96, -3.46], "Hf149": [4.44, 4.18, 1.67], "O121": [3.8, -4.76, 2.72]}}, "other_routes_in_r²SCAN": ["Its top lies 0.53 eV under the given one's, and in it F292–H293 doesn't change as named.", "Its end relaxed to the start's bonds, or most of the way.", "Its end relaxed to the start's bonds, or most of the way."], "run_times": ["r²SCAN relaxation in our DFT code (291 atoms): 240 s on 16 vCPUs (AMD EPYC).", "r²SCAN single point with a search for lower states in our DFT code, 4 runs (291 to 293 atoms): 390 to 550 s each on 32 vCPUs (AMD EPYC, Intel Xeon).", "sketches of the reaction's routes from a model of springs, 2 runs: 3 to 4 s each on 2 vCPUs (AMD EPYC).", "searches for saddles and their ends with a learned potential, and not DFT, 2 runs (293 atoms): 32 to 36 s each on one shared H100.", "r²SCAN single point in our DFT code, 10 runs (293 atoms): 88 to 234 s each on 16 vCPUs (AMD EPYC, AMD EPYC 9755, Intel Xeon).", "r²SCAN relaxation of a reaction's end in our DFT code, 19 runs (293 atoms): 258 to 1,675 s each on 16 vCPUs (AMD EPYC, Intel Xeon, Intel Xeon 6975P-C).", "search of the reaction's routes with the learned potential PET-MAD, 2 runs (293 atoms): 602 to 949 s each on 16 vCPUs (AMD EPYC, Intel Xeon).", "r²SCAN elastic band in our DFT code, 4 runs (293 atoms): 759 to 1,269 s each on 32 vCPUs (AMD EPYC, Intel Xeon).", "HSE06 relaxation in our DFT code (291 atoms): 523 s on 32 vCPUs (AMD EPYC).", "HSE06 single point with a search for lower states in our DFT code (291 atoms): 76 s on one H200.", "HSE06 relaxation of a reaction's end in our DFT code (293 atoms): 491 s on 32 vCPUs (AMD EPYC).", "HSE06 relaxation of a reaction's end in our DFT code (293 atoms): 26 s on one H100.", "HSE06 elastic band in our DFT code (293 atoms): 173 s on one H100.", "HSE06 single point with a search for lower states in our DFT code, 2 runs (293 atoms): 76 to 77 s each on one H100.", "HISS single point with a search for lower states in our DFT code, 2 runs (293 atoms): 98 s each on one H100.", "HISS single point with a search for lower states in our DFT code (291 atoms): 112 s on one H200.", "RPBE single point with a search for lower states in our DFT code, 3 runs (293 atoms): 92 to 229 s each on 32 vCPUs (AMD EPYC, Intel Xeon).", "RPBE single point with a search for lower states in our DFT code (291 atoms): 13 s on one H100.", "r²SCAN+rVV10 single point with a search for lower states in our DFT code, 3 runs (293 atoms): 156 to 586 s each on 32 vCPUs (AMD EPYC, Intel Xeon).", "r²SCAN+rVV10 single point with a search for lower states in our DFT code (291 atoms): 27 s on one H100.", "r²SCAN displacements of hydrogen in our DFT code, 3 runs (293 atoms): 305 to 539 s each on 16 vCPUs (AMD EPYC, Intel Xeon 6975P-C).", "r²SCAN relaxation of a reaction's end in our DFT code (293 atoms): 18 s on one H100."]}